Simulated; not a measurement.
{"formula": "In2CrCl4", "space_group": "I4/mmm", "property": "magnetic ground state among collinear orders", "method": {"name": "r²SCAN+U+rVV10 (U = 1 eV on Cr)", "program": "dft", "known_error": "On oxides and halides with a U in our tests, it told rightly whether a magnet has a net moment or is an antiferromagnet in 158 of 184, missed measured ordered moments by 0.3 μB on average, and gave an order to 10 of 11 that really have none. Its competing phases and elements may have used any of our builds. Put on one zero, their energies agreed within 0.13 meV per atom in nine of ten, but about one magnetic run in fifty ended in another state."}, "notes": ["The moments are spins alone, and a site's is that within a sphere whose radius is about 0.4 of its atom's shortest bond.", "The polarisation is averaged over about 0.1 eV."], "caution": "Some of these results are doubtful; see the notes after them.", "structure": {"cell": {"a": 4.963, "c": 15.374}, "sites": [["In", "4e", 0, 0, 0.3599], ["Cr", "2a", 0, 0, 0], ["Cl", "4c", 0, 0.5, 0], ["Cl", "4e", 0, 0, 0.1574]], "relaxed_in": "r²SCAN+U+rVV10 (U = 1 eV on Cr)", "starting_structure": "a calculated one from the Alexandria database"}, "values": {"magnetic_order": "ferromagnetic", "kind_of_order_is_decided_in_this_method": false, "net_moment_μB_per_formula_unit": 4.0, "magnetisation_T": 0.25, "site_moments_μB": {"Cr": 3.49}, "spin_polarisation_at_fermi_level_percent": 100, "whole_band_gap_of_the_insulating_spin_eV": 3.38, "list_of_orders": [{"order": "parallel spins", "energy_meV_per_magnetic_atom": 0}, {"order": "spins opposed in none of the Cr–Cr pairs at 4.95 Å and all at 8.46 Å", "energy_meV_per_magnetic_atom": 0.5}, {"order": "spins opposed in 1/4 of the Cr–Cr pairs at 4.95 Å and 1/4 at 8.46 Å", "energy_meV_per_magnetic_atom": 43}, {"order": "spins opposed in half of the Cr–Cr pairs at 4.95 Å and half at 8.46 Å", "energy_meV_per_magnetic_atom": 67}, {"order": "spins opposed in all of the Cr–Cr pairs at 4.95 Å and half at 8.46 Å", "energy_meV_per_magnetic_atom": 88}]}, "ground_state": {"method": "r²SCAN+U+rVV10", "program": "dft", "energy_above_hull_meV_per_atom": 42}, "notes_on_the_results": {"notes": ["By their coarse meshes of k-points, the list's energies can be several meV off.", "The magnetic order is undecided, since the lowest states are too close to rank with confidence. One of them has opposed spins and no net moment, and the values are for another. The pairs that Cl bridges at over 140° are Cr–Cl–Cr at 4.96 Å (180°).", "This is the lowest state found from five collinear starts. The list's distances and energies, per Cr, are from rougher runs with fewer k-points, on the structure relaxed from parallel spins. With the two compared states relaxed and with the full k-points, the best other state lies 0.4 meV per Cr higher.", "The Cr ions lie on a symmetry axis and, by a rough count from the net moment, may have their d level partly filled, and no run started from a Jahn–Teller distortion that alternates from ion to ion. So r²SCAN+U+rVV10 could have missed a gap that needs such a distortion, or an order of the orbitals or charges.", "The electrons with a U may settle in several states, and this is the lowest that a search found in this cell.", "It is a half-metal, with its gap in the minority spin.", "The crystal comes out as a metal with its U, which suits insulators: a U favours moments, and an order of charges or orbitals that would open a gap can be missed."]}}